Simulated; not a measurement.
{"formula": "Ni5CuGa6", "space_group": "Cmmm", "property": "electric field gradients and quadrupole couplings", "method": {"name": "r²SCAN", "program": "our DFT code", "known_error": "In our tests on 74 crystals, 83 quadrupole couplings of various elements lay typically 10% from the measured ones, and within 25% four times in five, though small ones can be far off."}, "notes": ["The gradients are for atoms at rest. Vzz is the tensor's principal value of largest size. A coupling is the size of eQVzz/h, for the isotope's tabulated quadrupole moment Q (Stone, IAEA, INDC(NDS)-0833, 2021). A site's number counts its element's sites in the structure's order."], "caution": "Some of these results are doubtful; see the notes after them.", "structure": {"cell": {"a": 4.099, "b": 12.319, "c": 5.748}, "sites": [["Ni", "2a", 0, 0, 0], ["Ni", "4i", 0, 0.3367, 0], ["Ni", "4j", 0, 0.3349, 0.5], ["Cu", "2d", 0, 0, 0.5], ["Ga", "4l", 0, 0.5, 0.2463], ["Ga", "8n", 0, 0.1698, 0.2468]], "relaxed_in": "r²SCAN", "starting_structure": "a calculated one from the Alexandria database"}, "values": {"sites": {"Ni1": {"Vzz_1e21_V_per_m2": 0.77, "asymmetry": 0.51, "isotope": "61Ni", "quadrupole_coupling_size_MHz": 3.0, "highest_NQR_line_MHz": 1.56}, "Ni2": {"Vzz_1e21_V_per_m2": -0.24, "asymmetry": 0.96, "isotope": "61Ni", "quadrupole_coupling_size_MHz": 0.934, "highest_NQR_line_MHz": 0.534}, "Ni3": {"Vzz_1e21_V_per_m2": -0.57, "asymmetry": 0.15, "isotope": "61Ni", "quadrupole_coupling_size_MHz": 2.22, "highest_NQR_line_MHz": 1.11}, "Cu": {"Vzz_1e21_V_per_m2": -0.18, "asymmetry": 0.86, "Vzz_axis": "along c", "isotope": "63Cu", "quadrupole_coupling_size_MHz": 0.942, "highest_NQR_line_MHz": 0.526}, "Ga1": {"Vzz_1e21_V_per_m2": -1.53, "asymmetry": 0.78, "isotope": "69Ga", "quadrupole_coupling_size_MHz": 6.32, "highest_NQR_line_MHz": 3.47}, "Ga2": {"Vzz_1e21_V_per_m2": 1.53, "asymmetry": 0.03, "isotope": "69Ga", "quadrupole_coupling_size_MHz": 6.33, "highest_NQR_line_MHz": 3.17}}}, "ground_state": {"method": "r²SCAN", "program": "our DFT code", "energy_above_hull_meV_per_atom": 73, "magnetic_order": "none"}, "notes_on_the_results": {"notes": ["At Cu, a coarser mesh of k-points changes the gradient by 23%.", "By Löwdin's projections, Cu's d orbitals hold 9.71 electrons, and dxy + dx²−y² − (dxz + dyz)/2 − dz² is 0.00, with z along the axis of Vzz. These counts move charge from anions to cations, so they compare only between sites with like neighbours, and to about 0.03 electron. A positive imbalance makes Vzz more positive, but uneven p orbitals, which aren't counted, often outweigh it.", "The gradient at Ni1, Ni2 and Ni3 is less sure than the known error says. In our repeats of gradients over 0.3 × 10²¹ V/m² that passed our other checks, our DFT code's and VASP's sizes differed by over a quarter at 17 of 48 sites of Ni and 12 of 44 of Ir, against 4% of all others.", "At Ni1, Ni2, Ni3, Ga1 and Ga2, a coarser mesh of k-points may change the gradient by up to a quarter, or by 0.04 × 10²¹ V/m² where it is small.", "Where the asymmetry is near 1, Vzz's sign and axis say little."]}, "run_times": {"this_property": ["Our DFT code, r²SCAN single point with electric field gradients (12 atoms, 1,344 k-points): 29 s on 16 vCPUs (AMD EPYC).", "Our DFT code, r²SCAN single point with electric field gradients (12 atoms, 576 k-points): 90 s on 4 vCPUs (Intel Xeon).", "Our DFT code, r²SCAN single point (12 atoms, 576 k-points): 98 s on 4 vCPUs (Intel Xeon).", "Together these used 20 vCPU-minutes."]}}